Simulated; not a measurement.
{"formula": "Y2NiSb2", "space_group": "P6_3/mmc", "property": "Bader charges", "method": {"name": "r²SCAN, with Bader's analysis of the density", "program": "our DFT code", "known_error": "In our tests on over 100 crystals, our DFT code's and VASP's mean charges of an element differed by 0.01 e in the median, and by about 0.3 e at most, in perchlorates, where our DFT code's match a calculation with all the electrons."}, "notes": ["Sites are numbered by element in the order of the structure's list, and are given only where an element's atoms differ by 0.05 e or more.", "A Bader charge is not an oxidation state: in a salt it's usually smaller, and in an alloy it also counts how the atoms share the space.", "Our own script averages the atoms' charges, and gives any maximum of the density on a bond between two like atoms of a non-metal or metalloid to those atoms.", "Electrons between the atoms, as in an electride, count as an atom's unless the density has a maximum there.", "The values leave out spin–orbit coupling."], "values": {"mean_charges_e": {"Y": 1.73, "Ni": -0.61, "Sb": -1.42}, "charges_of_unlike_sites_e": {"Sb1": -1.72, "Sb2": -1.12}, "mean_basin_volumes_Å3": {"Y": 16.4, "Ni": 17.5, "Sb": 36.0}}, "structure": {"cell": {"a": 4.35, "c": 14.927}, "sites": [["Y", "4f", "1/3", "2/3", 0.6201], ["Ni", "2b", 0, 0, 0.25], ["Sb", "2a", 0, 0, 0], ["Sb", "2c", "1/3", "2/3", 0.25]], "relaxed_in": "r²SCAN", "starting_structure": "a calculated one from the Alexandria database"}, "ground_state": {"method": "r²SCAN", "program": "our DFT code", "energy_above_hull_meV_per_atom": 60, "magnetic_order": "none"}, "run_times": {"this_property": ["Our DFT code, r²SCAN single point with Bader charges (10 atoms, 576 k-points): 34 s on 4 vCPUs (AMD EPYC)."]}}